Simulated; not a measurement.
{"formula": "NaAgSe", "space_group": "P4/nmm", "property": "effective masses", "method": {"name": "r²SCAN without spin–orbit coupling or phonons, as the bare bands' conductivity masses, averaged over each edge's carriers at 300 K", "program": "The DFT code and BoltzTraP2 26.3.1", "known_error": "In our tests against HSE06 with spin–orbit coupling, r²SCAN's mean masses were 8% off for the electrons of 12 semiconductors and 13% off for the holes of nine, which were mostly too light."}, "notes": ["A carrier's mass is the harmonic mean over directions.", "The distance to the next band is the least at one k-point, among the states within 0.1 eV of the edge.", "Spin–orbit coupling splits a degenerate valence top, and can make the holes' density-of-states mass lighter.", "The remaining notes are on the crystal's structure and ground state.", "r²SCAN puts Cu's and Ag's filled d levels too high, so such a compound's gap is typically 0.6 to 1.1 eV too narrow, and can close."], "values": {"electron_mass_mₑ": 0.13, "electron_masses_by_direction_mₑ": {"in the ab plane": 0.12, "along c": 0.18}, "electron_density_of_states_mass_mₑ": 0.13, "effective_density_of_conduction_states_at_300_K_per_cm3": 1.1e+18, "conduction_bottom_at": "Γ", "distance_to_the_next_conduction_band_eV": 2.95, "hole_mass_mₑ": 0.67, "hole_masses_by_direction_mₑ": {"in the ab plane": 0.52, "along c": 1.6}, "hole_density_of_states_mass_mₑ": 2.0, "effective_density_of_valence_states_at_300_K_per_cm3": 6.9e+19, "valence_top_at": "Γ", "distance_to_the_next_valence_band_eV": 0.0}, "structure": {"origin_choice": 2, "cell": {"a": 4.223, "c": 7.296}, "sites": [["Na", "2c", 0.25, 0.25, 0.3425], ["Ag", "2a", 0.75, 0.25, 0], ["Se", "2c", 0.25, 0.25, 0.7486]], "relaxed_in": "r²SCAN", "starting_structure": "a calculated one, made by putting other elements into a structure from the Materials Project or the Crystallography Open Database and relaxing it with the learned potential PET-OMat"}, "ground_state": {"method": "r²SCAN", "program": "dft", "energy_above_hull_meV_per_atom": 0, "magnetic_order": "none"}, "notes_on_the_results": {"notes": ["Two bands meet at the valence top, to within 5 meV."]}, "run_times": {"this_property": ["r²SCAN single point with band energies, 5 runs (6 atoms, 192 k-points): from 11 s (bands at 1 k-point) to 25 s (bands at 251 k-points) on 4 vCPUs (Intel Xeon), summing to 87 s.", "r²SCAN single point with band energies, 2 runs (6 atoms, 192 k-points, bands at 320 k-points): 7 to 8 s each on 16 vCPUs (Intel Xeon).", "BoltzTraP2, band interpolation and Boltzmann transport (6 atoms, 3 bands, 676 irreducible k-points): 20 s on 4 vCPUs (Intel Xeon).", "Together these used 11 vCPU-minutes."]}}